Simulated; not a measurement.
{"formula": "MoSi2", "space_group": "P6_222", "property": "barrier to an atom's migration", "of": {"atom": "Si", "mechanism": "interstitial", "path": "the easiest"}, "method": {"name": "r²SCAN in a supercell, on paths from nudged elastic bands in the learned potential PET-MAD", "program": "The DFT code, with UPET 0.3.1 and ASE 3.30 for the paths", "known_error": "For insulators' own interstitials we have compared only four barriers with measurements, and plain r²SCAN was 0.2 to 0.4 eV too low for F in three fluorites, and 0.06 for Ag in AgBr."}, "notes": ["The barrier is the least energy, above the lowest form of one isolated interstitial, at which the hops that were found join into an endless path. The energy to make the interstitial, its binding to other defects, and zero-point motion are left out.", "The supercell has 72 atoms and repeats every 9.2 Å, with the crystal's lattice held. The supercell is neutral, but its interstitial may pass charge to the crystal's bands, and a real one may be charged.", "The potential's own values, the hops' lengths and the size corrections come from structures that the learned potential PET-MAD relaxed and DFT didn't. The potential was trained on r²SCAN.", "Each energy has its own size correction, for the strain between the defect and its periodic copies, which the potential finds in a cell of 288 atoms.", "For such a defect a potential can be much farther from DFT than for a simple ion in a salt.", "Fixed settings of the search for hops, unless a run says otherwise: BFGS relaxes the defect's forms to 0.015 eV/Å or for 150 steps, whichever comes first. A band starts with 5 to 9 images between its ends, and has springs of 1 eV/Å² and the improved tangent. FIRE moves it to 0.3 eV/Å or for 25 steps, and then, with its top image climbing and looser limits for the others, to 0.04 eV/Å or for 80 steps. A band that passes a resting place is split there. A top image that hasn't settled is then moved on its own, by BFGS. A hop is given up if its ends relax to other places, if over 0.12 eV/Å is left on its top image, or if an atom jumps over 2.2 Å between images. In a larger cell BFGS relaxes each form and saddle to 0.01 eV/Å or for 110 steps, with a saddle kept from moving along its band. Any band still running 120 minutes into the search is stopped, and so is any relaxation at 180 minutes.", "Fixed settings of DFT's correction of a hop: it takes up to 10 quasi-Newton steps, which start from the potential's force constants and move no atom over 0.2 Å. They end once the next is predicted to change the energy by under 0.02 eV, or 0.06 after the last that is allowed, and that change is added. A saddle whose first forces reach 0.15 eV/Å (rms) is also tested by a step off it, if any step is left.", "The remaining notes are on the crystal's structure and ground state.", "A real form can lie above another if it is made at high pressure or temperature. DFT can also misrank two forms, as r²SCAN puts rutile above anatase, and hcp Co above bcc.", "In an intermetallic compound, boride, carbide or silicide of a transition metal, the gap in r²SCAN can be too wide as well as too narrow."], "caution": "Some of these results are doubtful; see the notes after them.", "structure": {"cell": {"a": 4.584, "c": 6.576}, "sites": [["Mo", "3c", 0.5, 0, 0], ["Si", "6i", 0.1639, 0.3278, 0]], "relaxed_in": "r²SCAN", "starting_structure": "a calculated one from the Materials Project"}, "values": {"barrier_eV": 0.76, "path_crosses_the_crystal": "in all three directions", "hops_calculated_in_DFT": [{"between": "form A and form B", "atoms_move_by_Å": [1.72, 1.7], "saddle_above_the_lowest_form_eV": 0.76}], "neighbours_of_the_atom_that_moves_farthest": {"at_the_limiting_saddle": "4 Si at 2.13 to 2.20 Å and 4 Mo at 2.51 to 2.68 Å", "nearest_other_atom_there": "Mo at 3.28 Å", "nearest_Si_when_it_is_on_its_lattice_site": "5 at 2.55 to 2.67 Å"}, "size_correction_in_the_barrier_eV": 0.0, "by_the_learned_potential_alone": {"barrier_eV": 0.61, "energies_along_the_limiting_hop_without_size_correction_eV": [0.0, 0.09, 0.35, 0.52, 0.61, 0.53, 0.44], "limiting_hop_bows_by_Å": 0.0}}, "ground_state": {"method": "r²SCAN", "program": "dft", "energy_above_hull_meV_per_atom": 30, "magnetic_order": "none"}, "notes_on_the_results": {"notes": ["As the potential relaxes it, without DFT, the interstitial can rest in several forms. Form A is at (0.00, 0.00, 0.17), with 4 Si at 2.17 Å and 4 Mo at 2.58 Å. Form B, which is 0.40 eV higher, is at (0.00, 0.50, 0.17), with 4 Si at 2.17 Å and 4 Mo at 2.51 Å.", "The supercell's net moment is 0.5 μB with the interstitial at rest, and 0.0 at the saddle. Each was started from one pattern of spins, and other states of the spins or orbitals, which weren't searched, could shift the barrier.", "On the potential's interstitial and saddle, r²SCAN found forces of 0.25 eV/Å (rms). Relaxing them in r²SCAN moved atoms by up to 0.33 Å. That took 1 step for the interstitial and 6 steps for the saddle.", "In the supercell the potential has 0.61 eV for the saddle that limits its own easiest path, and on the same structures, with no atom moved, a second potential, PET-OMat, has 0.53 eV.", "The search follows a limited number of forms and hops, and can miss a lower path. Of 6 candidate hops, 4 were followed to a saddle, and 2 of those proved to be several hops in a row.", "The remaining notes are on the crystal's structure and ground state.", "The crystal lies 30 meV per atom above another structure of this formula, a measured one (COD 1010282) in space group I4/mmm."]}, "run_times": {"this_property": ["The learned potential PET-MAD, relaxations and nudged elastic bands for an interstitial's hops (73 atoms, at least 4 paths, minima and saddles relaxed again with 289 atoms): 7.8 min on 16 vCPUs (AMD EPYC).", "The learned potential PET-MAD, finite-difference Hessian to precondition DFT's steps, 2 runs (73 atoms): 61 to 71 s each on 4 vCPUs (AMD EPYC).", "r²SCAN single point, 10 runs (73 atoms, 2×2×2 k-mesh, spin-polarised): 32 to 78 s each on 16 vCPUs (AMD EPYC), summing to 7.7 min.", "Together these used 4.3 vCPU-hours."]}}